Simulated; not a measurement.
{"formula": "NbFe2Ni", "space_group": "P4/mmm", "property": "Bader charges", "method": {"name": "r²SCAN, with Bader's analysis of the density", "program": "our DFT code", "known_error": "In our tests on over 100 crystals, our DFT code's and VASP's mean charges of an element differed by 0.01 e in the median, and by about 0.3 e at most, in perchlorates, where our DFT code's match a calculation with all the electrons."}, "notes": ["A Bader charge is not an oxidation state: in a salt it's usually smaller, and in an alloy it also counts how the atoms share the space.", "Our own script averages the atoms' charges, and gives any maximum of the density on a bond between two like atoms of a non-metal or metalloid to those atoms.", "Electrons between the atoms, as in an electride, count as an atom's unless the density has a maximum there.", "The remaining notes are on the crystal's structure and ground state.", "r²SCAN puts the magnetic metals Cr, Fe and Co too low in energy beside many of their compounds, so one that has been made can seem unstable, most of all where that element is among its competing phases.", "r²SCAN can give a metal moments that are too large, or that the real one lacks, and can choose the wrong order."], "structure": {"cell": {"a": 3.667, "c": 3.733}, "sites": [["Nb", "1a", 0, 0, 0], ["Fe", "2e", 0, 0.5, 0.5], ["Ni", "1c", 0.5, 0.5, 0]], "relaxed_in": "r²SCAN", "starting_structure": "a calculated one from the Alexandria database"}, "values": {"mean_charges_e": {"Nb": 1.04, "Fe": -0.19, "Ni": -0.66}, "mean_basin_volumes_Å3": {"Nb": 12.9, "Fe": 12.2, "Ni": 12.9}}, "ground_state": {"method": "r²SCAN", "program": "our DFT code", "energy_above_hull_meV_per_atom": 133, "magnetic_order": "ferrimagnetic"}, "run_times": {"this_property": ["Our DFT code, r²SCAN single point with Bader charges (4 atoms, 4,056 k-points, spin-polarised): 1.8 min on 4 vCPUs (Intel Xeon)."]}}